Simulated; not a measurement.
{"formula": "SmCoAsO", "space_group": "P4/nmm", "property": "electric field gradients and quadrupole couplings", "method": {"name": "r²SCAN", "program": "our DFT code", "known_error": "In our tests on 74 crystals, none a known magnet or with a U, 83 quadrupole couplings lay typically 10% from the measured ones, but small ones can be far off, and in four salts with nearly degenerate d orbitals Fe's Mössbauer splittings were mostly 1.6 to 3 times too large."}, "notes": ["The gradients are for atoms at rest. Vzz is the tensor's principal value of largest size. A coupling is the size of eQVzz/h, for the isotope's tabulated quadrupole moment Q (Stone, IAEA, INDC(NDS)-0833, 2021).", "The gradients are those of the magnetic state, whose order, uneven filling of the orbitals or slight distortion can give a site a gradient or an asymmetry that the structure's symmetry forbids. Where it makes a site's atoms differ, the largest is given. An NQR line leaves out the hyperfine field of that order, which would split it.", "In our tests on five metals of lanthanides with 4f in the core, each relaxed in both codes, our DFT code's and VASP's gradients at atoms other than the lanthanide and Pt differed by up to a quarter, and small ones and their asymmetries by more.", "Any hyperfine field from the 4f moments of Sm is left out.", "The remaining notes are on the crystal's structure and ground state.", "Sm is calculated as trivalent, with its 4f electrons held in the core, so their moment and levels are left out. Its PAW file is pslibrary's, regenerated with an added f projector that was set by agreement with VASP.", "r²SCAN can give a metal moments that are too large, or that the real one lacks, and can choose the wrong order."], "caution": "Some of these results are doubtful; see the notes after them.", "values": {"sites": {"Sm": {"Vzz_1e21_V_per_m2": null}, "Co": {"Vzz_1e21_V_per_m2": -2.63, "asymmetry": 0.0, "isotope": "59Co", "quadrupole_coupling_size_MHz": 26.7, "highest_NQR_line_MHz": 5.72}, "As": {"Vzz_1e21_V_per_m2": -0.65, "asymmetry": 0.0, "Vzz_axis": "along c", "isotope": "75As", "quadrupole_coupling_size_MHz": 4.91, "highest_NQR_line_MHz": 2.46}, "O": {"Vzz_1e21_V_per_m2": 1.28, "asymmetry": 0.0, "isotope": "17O", "quadrupole_coupling_size_MHz": 0.79, "highest_NQR_line_MHz": 0.237}}}, "structure": {"origin_choice": 2, "cell": {"a": 3.961, "c": 8.166}, "sites": [["Sm", "2c", 0.25, 0.25, 0.358], ["Co", "2a", 0.75, 0.25, 0], ["As", "2c", 0.25, 0.25, 0.8557], ["O", "2b", 0.75, 0.25, 0.5]], "relaxed_in": "r²SCAN", "starting_structure": "a calculated one from the Materials Project"}, "ground_state": {"method": "r²SCAN", "program": "our DFT code", "energy_above_hull_meV_per_atom": 0, "magnetic_order_without_4f_moments": "ferromagnetic", "kind_of_order_is_decided_in_this_method": false}, "notes_on_the_results": {"notes": ["In 10²¹ V/m², Vzz comes out as +8.04 (asymmetry 0.00) at Sm. That isn't given as a value, since the 4f electrons are frozen as a round shell, which leaves out their own gradient.", "By Löwdin's projections, As's p orbital along the axis of Vzz holds 1.28 electrons, and the two across it 1.29 each on average. These counts move charge from anions to cations, so they compare only between sites with like neighbours, and to about 0.03 electron. In our tests an imbalance of under 0.2 electron followed the gradient poorly.", "At Co and O, a coarser mesh of k-points may change the gradient by up to a quarter, or by 0.04 × 10²¹ V/m² where it is small.", "The remaining notes are on the crystal's structure and ground state.", "The magnetic order is undecided, since the lowest states are too close to rank with confidence."]}, "run_times": {"this_property": ["Our DFT code, r²SCAN single point with electric field gradients, 2 runs (8 atoms, spin-polarised): 27 s (1,440 k-points) and 47 s (3,072 k-points) on 16 vCPUs (AMD EPYC).", "Our DFT code, r²SCAN single point (8 atoms, 784 k-points, spin-polarised): 73 s on 4 vCPUs (AMD EPYC).", "Together these used 25 vCPU-minutes."]}}